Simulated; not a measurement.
{"material": "MgRh on diamond(001)", "family": "contacts to diamond", "design": {"semiconductor": "diamond", "face": "(001)", "contact": "MgRh", "termination": null}, "name": "MgRh on diamond(001)", "semiconductor": "diamond", "semiconductor_face": "(001)", "contact": "MgRh", "contact_structure": "relaxed from COD 1539836", "contact_space_group": "Pm-3m", "spin": "none, so any magnetic order is left out", "terminating_element": null, "segregated_element": null, "method": "Periodic cells of alternating semiconductor and contact, each with two interfaces and its own orientation of the contact, which takes the strain. The learned potential PET-MAD chose each cell's endings and arrangement. Our DFT code then relaxed all but the semiconductor's middle in r²SCAN (PAW, 480 eV). A barrier joins r²SCAN's Fermi level to the bulk's HSE06 band edges through the electrostatic potential in that middle, with spin–orbit coupling in the valence edge. It and the interface energy are means of the cell's two interfaces. The interface energy is against the bulk semiconductor and the strained contact, whose strain energy is the learned potential's, at the chemical potentials given, which are in the middle of any range that is left free, and against the pure element for any added atoms. That with no reservoir has each cell at the potentials that favour it least, of those that the two crystals allow. A relaxation has settled once its forces are under 0.12 eV/Å and the next step promises under 0.03 eV, or once they are under 0.35 eV/Å and two steps have gained under 0.03 eV.", "check_against_measurements": {"summary": "This method failed its comparison with measurements on such contacts. Against published hole barriers of 38 contacts on bare or terminated diamond, it was 0.62 eV off (root mean square), and 0.31 eV too high on average. The difference between two contacts or terminations was 0.66 eV off, which ties with the 0.67 eV of predicting none. Compounds and interface energies are unchecked. That comparison came before terminated faces were made to keep their order, and a rerun of most of those cases was no better. The calculated gap is 5.30 eV, against a measured 5.47 (as quoted by Baumann and Nemanich, Journal of Applied Physics 83, 2072, 1998). So these values are this method's, and aren't known to be a real contact's.", "properties": {}}, "notes": ["every interface is clean and at 0 K; the search lets the outer 3 to 4 Å of each crystal mix, which for a reactive metal can take up most or all of the contact, as that may be only 11 Å thick", "the search is short and can miss the lowest arrangement, and the barriers have no image lowering or band bending", "the k-mesh is shifted to leave out the zone's centre, so states at a band's very edge aren't sampled; a negative barrier means that the Fermi level lies in the band, and its size is rough", "VASP supplied the band edges' small steps from the k-mesh to the true extrema, and the spin–orbit shift"], "caution": "Some of these results are doubtful; see the notes after them.", "electron_barrier_eV": 4.45, "hole_barrier_eV": 0.85, "hse06_band_gap_eV": 5.3, "interface_energy_J_per_m2": 4.18, "interface_energy_with_no_reservoir_J_per_m2": 4.36, "values_are": "means over the cells", "cells_without_a_result": 0, "barrier_standard_error_eV": 0.11, "barrier_standard_error_is": "from these cells' scatter", "chemical_potentials_against_the_elements_eV": {"C": 0.0, "Mg": -0.47, "Rh": -0.47}, "cells": [{"contact_face": "(110)", "contact_strains_percent": [-0.2, -5.9], "area_angstrom2": 38.0, "formula": "C132Mg18Rh18", "electron_barrier_eV": 4.56, "hole_barrier_eV": 0.73, "interface_energy_J_per_m2": 3.94, "k_mesh": [6, 4, 1], "largest_force_eV_per_angstrom": 0.314, "relaxation_settled": true, "thickest_mixed_layer_angstrom": 0.0, "contact_atoms": 36, "contact_atoms_over_3.6_angstrom_from_the_semiconductors": 24, "structure_from_the_learned_potential": {"lattice_angstrom": [[5.035, 0.0, 0.0], [0.0, 7.553, 0.0], [-2.507, 2.51, 33.607]], "species": ["Mg", "Mg", "Mg", "Rh", "Rh", "Rh", "Mg", "Rh", "Rh", "Mg", "Mg", "Rh", "C", "C", "C", "C", "C", "C", "C", "C", "C", "C", "C", "C", "C", "C", "C", "C", "C", "C", "C", "C", "C", "C", "C", "C", "C", "C", "C", "C", "C", "C", "C", "C", "C", "C", "C", "C", "C", "C", "C", "C", "C", "C", "C", "C", "C", "C", "C", "C", "C", "C", "C", "C", "C", "C", "C", "C", "C", "C", "C", "C", "C", "C", "C", "C", "C", "C", "C", "C", "C", "C", "C", "C", "C", "C", "C", "C", "C", "C", "C", "C", "C", "C", "C", "C", "C", "C", "C", "C", "C", "C", "C", "C", "C", "C", "C", "C", "C", "C", "C", "C", "C", "C", "C", "C", "C", "C", "C", "C", "C", "C", "C", "C", "C", "C", "C", "C", "C", "C", "C", "C", "C", "C", "C", "C", "C", "C", "C", "C", "C", "C", "C", "C", "Rh", "Mg", "Rh", "Rh", "Mg", "Mg", "Rh", "Rh", "Mg", "Mg", "Rh", "Mg", "Mg", "Mg", "Mg", "Rh", "Rh", "Rh", "Mg", "Mg", "Mg", "Rh", "Rh", "Rh"], "cartesian_positions_angstrom": [[2.514, 7.56, -13.118], [0.84, 2.544, -13.006], [4.187, 5.023, -13.005], [1.663, 5.044, -13.005], [3.364, 2.522, -13.006], [-0.004, 7.56, -12.968], [2.514, 3.784, -10.89], [1.869, 1.232, -10.793], [3.153, 6.336, -10.79], [4.366, 1.309, -10.797], [0.657, 6.259, -10.793], [5.032, 3.783, -10.543], [3.496, 3.785, -8.871], [1.538, 3.78, -8.866], [3.239, 1.274, -8.805], [1.795, 6.294, -8.801], [1.709, 1.263, -8.769], [3.325, 6.297, -8.769], [1.356, 5.029, -8.035], [3.678, 2.537, -8.039], [3.711, 5.028, -8.017], [3.686, 0.012, -8.024], [1.33, 2.536, -8.019], [1.352, 7.555, -8.018], [5.037, 7.555, -7.214], [0.007, 5.046, -7.198], [5.029, 2.511, -7.207], [2.51, 2.548, -7.029], [2.527, 5.018, -7.028], [2.521, 7.555, -7.009], [0.001, 1.26, -6.282], [5.036, 3.778, -6.28], [5.035, 6.301, -6.278], [2.516, 1.268, -6.182], [2.518, 6.291, -6.18], [2.52, 3.783, -6.171], [3.791, 1.262, -5.341], [1.245, 1.26, -5.343], [1.245, 3.776, -5.339], [3.792, 3.782, -5.333], [3.788, 6.297, -5.338], [1.247, 6.295, -5.34], [3.79, 5.042, -4.444], [1.244, 2.517, -4.45], [3.788, 0.004, -4.448], [1.248, 7.555, -4.451], [1.246, 5.036, -4.45], [3.791, 2.52, -4.447], [2.518, 0.0, -3.561], [2.518, 2.518, -3.561], [2.518, 5.036, -3.561], [0.0, 0.0, -3.561], [0.0, 2.518, -3.561], [0.0, 5.036, -3.561], [2.518, 1.259, -2.67], [2.518, 3.777, -2.67], [2.518, 6.294, -2.67], [0.0, 1.259, -2.67], [0.0, 3.777, -2.67], [5.036, 6.294, -2.67], [3.777, 6.294, -1.78], [3.777, 1.259, -1.78], [3.777, 3.777, -1.78], [1.259, 6.294, -1.78], [1.259, 1.259, -1.78], [1.259, 3.777, -1.78], [3.777, 7.553, -0.89], [3.777, 2.518, -0.89], [3.777, 5.036, -0.89], [1.259, 7.553, -0.89], [1.259, 2.518, -0.89], [1.259, 5.036, -0.89], [0.0, 5.036, 0.0], [0.0, 0.0, 0.0], [0.0, 2.518, 0.0], [2.518, 5.036, 0.0], [2.518, 0.0, 0.0], [2.518, 2.518, 0.0], [0.0, 6.294, 0.89], [0.0, 1.259, 0.89], [0.0, 3.777, 0.89], [2.518, 6.294, 0.89], [2.518, 1.259, 0.89], [2.518, 3.777, 0.89], [1.259, 3.777, 1.78], [1.259, 6.294, 1.78], [1.259, 1.259, 1.78], [3.777, 3.777, 1.78], [3.777, 6.294, 1.78], [3.777, 1.259, 1.78], [1.259, 5.036, 2.67], [1.259, 7.553, 2.67], [1.259, 2.518, 2.67], [3.777, 5.036, 2.67], [3.777, 7.553, 2.67], [3.777, 2.518, 2.67], [2.518, 2.518, 3.561], [2.518, 5.036, 3.561], [2.518, 0.0, 3.561], [5.036, 2.518, 3.561], [5.036, 5.036, 3.561], [5.036, 0.0, 3.561], [2.516, 3.777, 4.442], [2.511, 6.295, 4.444], [2.515, 1.258, 4.444], [-0.0, 3.776, 4.456], [5.038, 6.294, 4.458], [5.042, 1.26, 4.458], [1.274, 3.775, 5.338], [3.759, 3.775, 5.335], [1.271, 6.289, 5.344], [3.76, 6.294, 5.334], [3.762, 1.258, 5.336], [1.278, 1.256, 5.346], [1.275, 2.517, 6.228], [3.761, 7.554, 6.226], [3.764, 5.032, 6.228], [3.761, 2.517, 6.225], [1.271, 5.03, 6.231], [1.272, 7.55, 6.234], [-0.001, 2.515, 7.062], [5.03, 0.003, 7.07], [0.002, 5.032, 7.071], [2.52, 7.548, 7.174], [2.518, 2.518, 7.171], [2.515, 5.034, 7.173], [5.036, 6.295, 7.902], [0.008, 3.757, 7.918], [5.024, 1.276, 7.922], [2.502, 1.25, 8.091], [2.525, 3.782, 8.096], [2.512, 6.291, 8.107], [1.189, 3.766, 8.913], [3.865, 6.287, 8.911], [1.164, 6.299, 8.916], [3.836, 1.274, 8.911], [1.158, 1.268, 8.934], [3.872, 3.764, 8.93], [0.8, 5.036, 9.666], [4.222, 7.552, 9.663], [4.306, 5.026, 9.698], [0.717, 0.005, 9.701], [0.973, 2.519, 9.763], [4.056, 2.516, 9.766], [2.518, 2.52, 11.443], [1.858, 0.043, 11.69], [0.652, 5.067, 11.692], [4.396, 7.519, 11.69], [3.19, 4.995, 11.698], [0.001, 2.517, 11.79], [2.521, 6.296, 13.864], [0.855, 1.255, 13.901], [3.366, 1.279, 13.902], [1.679, 3.757, 13.903], [4.191, 3.78, 13.904], [0.004, 6.294, 14.016], [1.685, 7.549, 16.132], [3.36, 5.041, 16.132], [0.006, 2.517, 16.133], [4.197, 7.565, 16.152], [0.85, 5.023, 16.153], [2.524, 2.518, 16.147], [0.006, 6.295, 18.371], [1.686, 3.772, 18.372], [3.362, 1.264, 18.372], [2.524, 6.294, 18.358], [4.198, 3.788, 18.352], [0.852, 1.247, 18.352]]}, "structure_relaxed_in_r2scan": {"lattice_angstrom": [[5.035, 0.0, 0.0], [0.0, 7.553, 0.0], [-2.516, 2.516, 33.629]], "species": ["Mg", "Mg", "Mg", "Rh", "Rh", "Rh", "Mg", "Rh", "Rh", "Mg", "Mg", "Rh", "C", "C", "C", "C", "C", "C", "C", "C", "C", "C", "C", "C", "C", "C", "C", "C", "C", "C", "C", "C", "C", "C", "C", "C", "C", "C", "C", "C", "C", "C", "C", "C", "C", "C", "C", "C", "C", "C", "C", "C", "C", "C", "C", "C", "C", "C", "C", "C", "C", "C", "C", "C", "C", "C", "C", "C", "C", "C", "C", "C", "C", "C", "C", "C", "C", "C", "C", "C", "C", "C", "C", "C", "C", "C", "C", "C", "C", "C", "C", "C", "C", "C", "C", "C", "C", "C", "C", "C", "C", "C", "C", "C", "C", "C", "C", "C", "C", "C", "C", "C", "C", "C", "C", "C", "C", "C", "C", "C", "C", "C", "C", "C", "C", "C", "C", "C", "C", "C", "C", "C", "C", "C", "C", "C", "C", "C", "C", "C", "C", "C", "C", "C", "Rh", "Mg", "Rh", "Rh", "Mg", "Mg", "Rh", "Rh", "Mg", "Mg", "Rh", "Mg", "Mg", "Mg", "Mg", "Rh", "Rh", "Rh", "Mg", "Mg", "Mg", "Rh", "Rh", "Rh"], "cartesian_positions_angstrom": [[2.517, 7.554, -13.132], [0.844, 2.527, -13.004], [4.189, 5.029, -13.004], [1.664, 5.028, -13.021], [3.369, 2.528, -13.021], [-0.001, 7.554, -12.943], [2.517, 3.778, -10.847], [1.892, 1.204, -10.792], [3.14, 6.351, -10.792], [4.392, 1.314, -10.772], [0.64, 6.241, -10.771], [5.035, 3.777, -10.533], [3.601, 3.784, -8.884], [1.433, 3.768, -8.884], [3.235, 1.27, -8.828], [1.799, 6.285, -8.829], [1.716, 1.263, -8.767], [3.318, 6.289, -8.767], [1.345, 5.016, -8.05], [3.692, 2.538, -8.048], [3.724, 5.019, -8.024], [3.683, 0.006, -8.029], [1.31, 2.533, -8.024], [1.352, 7.547, -8.027], [5.034, 7.551, -7.225], [0.01, 5.054, -7.199], [5.027, 2.5, -7.196], [2.511, 2.547, -7.045], [2.523, 5.006, -7.045], [2.518, 7.552, -7.016], [-0.001, 1.251, -6.284], [5.034, 3.778, -6.286], [5.037, 6.3, -6.282], [2.517, 1.268, -6.184], [2.518, 6.284, -6.183], [2.518, 3.777, -6.18], [3.789, 1.261, -5.341], [1.246, 1.263, -5.341], [1.245, 3.774, -5.342], [3.79, 3.778, -5.34], [3.789, 6.289, -5.34], [1.247, 6.292, -5.339], [3.79, 5.033, -4.449], [1.245, 2.519, -4.449], [3.787, -0.001, -4.454], [1.248, 7.555, -4.452], [1.244, 5.032, -4.451], [3.791, 2.52, -4.451], [2.518, 0.0, -3.561], [2.518, 2.518, -3.561], [2.518, 5.036, -3.561], [0.0, 0.0, -3.561], [0.0, 2.518, -3.561], [0.0, 5.036, -3.561], [2.518, 1.259, -2.67], [2.518, 3.777, -2.67], [2.518, 6.294, -2.67], [0.0, 1.259, -2.67], [0.0, 3.777, -2.67], [5.036, 6.294, -2.67], [3.777, 6.294, -1.78], [3.777, 1.259, -1.78], [3.777, 3.777, -1.78], [1.259, 6.294, -1.78], [1.259, 1.259, -1.78], [1.259, 3.777, -1.78], [3.777, 7.553, -0.89], [3.777, 2.518, -0.89], [3.777, 5.036, -0.89], [1.259, 7.553, -0.89], [1.259, 2.518, -0.89], [1.259, 5.036, -0.89], [0.0, 5.036, 0.0], [0.0, 0.0, 0.0], [0.0, 2.518, 0.0], [2.518, 5.036, 0.0], [2.518, 0.0, 0.0], [2.518, 2.518, 0.0], [0.0, 6.294, 0.89], [0.0, 1.259, 0.89], [0.0, 3.777, 0.89], [2.518, 6.294, 0.89], [2.518, 1.259, 0.89], [2.518, 3.777, 0.89], [1.259, 3.777, 1.78], [1.259, 6.294, 1.78], [1.259, 1.259, 1.78], [3.777, 3.777, 1.78], [3.777, 6.294, 1.78], [3.777, 1.259, 1.78], [1.259, 5.036, 2.67], [1.259, 7.553, 2.67], [1.259, 2.518, 2.67], [3.777, 5.036, 2.67], [3.777, 7.553, 2.67], [3.777, 2.518, 2.67], [2.518, 2.518, 3.561], [2.518, 5.036, 3.561], [2.518, 0.0, 3.561], [5.036, 2.518, 3.561], [5.036, 5.036, 3.561], [5.036, 0.0, 3.561], [2.516, 3.776, 4.444], [2.515, 6.295, 4.447], [2.518, 1.259, 4.444], [0.002, 3.777, 4.455], [5.038, 6.294, 4.456], [5.036, 1.258, 4.455], [1.273, 3.773, 5.342], [3.761, 3.775, 5.338], [1.271, 6.297, 5.346], [3.764, 6.292, 5.34], [3.762, 1.263, 5.339], [1.274, 1.26, 5.341], [1.276, 2.517, 6.232], [3.762, 7.556, 6.226], [3.764, 5.032, 6.231], [3.76, 2.518, 6.231], [1.271, 5.032, 6.23], [1.272, 7.557, 6.236], [-0.0, 2.518, 7.069], [5.032, 0.009, 7.074], [0.001, 5.026, 7.074], [2.52, 7.544, 7.174], [2.519, 2.518, 7.179], [2.518, 5.044, 7.172], [5.034, 6.294, 7.905], [0.006, 3.748, 7.935], [5.029, 1.288, 7.935], [2.506, 1.239, 8.087], [2.53, 3.797, 8.088], [2.513, 6.293, 8.119], [1.209, 3.762, 8.914], [3.868, 6.287, 8.917], [1.161, 6.301, 8.92], [3.826, 1.271, 8.914], [1.172, 1.28, 8.941], [3.865, 3.756, 8.942], [0.799, 5.03, 9.659], [4.233, 7.555, 9.658], [4.316, 5.027, 9.721], [0.716, 0.011, 9.721], [1.082, 2.529, 9.775], [3.952, 2.506, 9.774], [2.517, 2.518, 11.425], [1.876, 0.054, 11.662], [0.624, 5.09, 11.683], [4.412, 7.496, 11.683], [3.159, 4.98, 11.663], [-0.001, 2.517, 11.739], [2.518, 6.294, 13.834], [0.852, 1.267, 13.912], [3.363, 1.266, 13.895], [1.673, 3.768, 13.896], [4.183, 3.767, 13.912], [0.0, 6.294, 14.024], [1.692, 7.545, 16.132], [3.345, 5.043, 16.132], [0.001, 2.517, 16.14], [4.202, 7.567, 16.162], [0.835, 5.02, 16.162], [2.519, 2.517, 16.154], [0.001, 6.294, 18.38], [1.692, 3.768, 18.388], [3.345, 1.266, 18.388], [2.519, 6.294, 18.366], [4.203, 3.791, 18.358], [0.835, 1.243, 18.358]]}}, {"contact_face": "(100)", "contact_strains_percent": [3.1, 3.1], "area_angstrom2": 50.7, "formula": "C176Mg25Rh20", "electron_barrier_eV": 4.33, "hole_barrier_eV": 0.96, "interface_energy_J_per_m2": 4.41, "k_mesh": [4, 4, 1], "largest_force_eV_per_angstrom": 0.23, "relaxation_settled": false, "thickest_mixed_layer_angstrom": 0.0, "contact_atoms": 45, "contact_atoms_over_3.6_angstrom_from_the_semiconductors": 27, "structure_from_the_learned_potential": {"lattice_angstrom": [[5.035, 5.035, 0.0], [-5.035, 5.035, 0.0], [1.506, 3.576, 34.395]], "species": ["Mg", "Mg", "Mg", "Mg", "Mg", "Rh", "Rh", "Rh", "Rh", "Rh", "Mg", "Mg", "Mg", "Mg", "Mg", "C", "C", "C", "C", "C", "C", "C", "C", "C", "C", "C", "C", "C", "C", "C", "C", "C", "C", "C", "C", "C", "C", "C", "C", "C", "C", "C", "C", "C", "C", "C", "C", "C", "C", "C", "C", "C", "C", "C", "C", "C", "C", "C", "C", "C", "C", "C", "C", "C", "C", "C", "C", "C", "C", "C", "C", "C", "C", "C", "C", "C", "C", "C", "C", "C", "C", "C", "C", "C", "C", "C", "C", "C", "C", "C", "C", "C", "C", "C", "C", "C", "C", "C", "C", "C", "C", "C", "C", "C", "C", "C", "C", "C", "C", "C", "C", "C", "C", "C", "C", "C", "C", "C", "C", "C", "C", "C", "C", "C", "C", "C", "C", "C", "C", "C", "C", "C", "C", "C", "C", "C", "C", "C", "C", "C", "C", "C", "C", "C", "C", "C", "C", "C", "C", "C", "C", "C", "C", "C", "C", "C", "C", "C", "C", "C", "C", "C", "C", "C", "C", "C", "C", "C", "C", "C", "C", "C", "C", "C", "C", "C", "C", "C", "C", "C", "C", "C", "C", "C", "C", "C", "C", "C", "C", "C", "C", "Mg", "Mg", "Mg", "Mg", "Mg", "Rh", "Rh", "Rh", "Rh", "Rh", "Mg", "Mg", "Mg", "Mg", "Mg", "Rh", "Rh", "Rh", "Rh", "Rh", "Mg", "Mg", "Mg", "Mg", "Mg", "Rh", "Rh", "Rh", "Rh", "Rh"], "cartesian_positions_angstrom": [[0.146, 8.994, -14.671], [-0.881, 5.983, -14.637], [2.153, 4.979, -14.636], [-1.864, 2.959, -14.645], [1.138, 1.975, -14.634], [-1.884, 8.051, -13.171], [1.117, 6.937, -13.188], [-2.882, 4.97, -13.176], [-0.843, 0.919, -13.158], [0.151, 4.011, -13.073], [-1.867, 2.904, -11.745], [0.191, 9.015, -11.725], [1.204, 1.97, -11.647], [-0.996, 5.985, -11.558], [2.187, 5.023, -11.454], [2.528, 3.31, -9.72], [-2.503, 6.774, -9.734], [0.013, 8.339, -9.699], [2.526, 6.779, -9.695], [0.008, 6.797, -9.696], [-2.516, 3.278, -9.678], [0.007, 1.775, -9.657], [0.004, 3.257, -9.657], [-1.245, 8.719, -8.928], [1.256, 6.393, -8.936], [1.269, 8.721, -8.927], [1.276, 3.691, -8.931], [1.284, 1.351, -8.937], [-1.255, 6.398, -8.932], [-1.263, 3.69, -8.933], [-1.253, 1.352, -8.93], [1.258, 5.039, -8.115], [-1.252, 5.039, -8.118], [-3.767, 5.034, -8.113], [3.785, 5.038, -8.115], [1.275, 2.516, -7.904], [1.268, 7.555, -7.903], [-1.257, 7.556, -7.9], [-1.248, 2.522, -7.898], [-5.027, 5.031, -7.185], [2.523, 5.038, -7.186], [0.005, 5.038, -7.183], [-2.507, 5.038, -7.182], [0.01, 2.515, -7.064], [0.01, 7.555, -7.066], [2.525, 7.554, -7.062], [2.524, 2.525, -7.062], [-0.0, 6.281, -6.231], [0.008, 8.828, -6.228], [0.009, 1.236, -6.233], [2.515, 3.802, -6.228], [0.001, 3.791, -6.232], [-2.514, 3.794, -6.228], [-2.513, 6.282, -6.232], [2.522, 6.278, -6.229], [1.26, 6.277, -5.34], [-3.769, 3.794, -5.34], [1.259, 3.796, -5.342], [-1.254, 6.28, -5.339], [3.784, 6.281, -5.344], [-3.772, 6.278, -5.338], [-1.257, 3.796, -5.341], [3.779, 3.8, -5.347], [-1.256, 2.52, -4.455], [1.258, 7.555, -4.454], [1.26, 2.522, -4.456], [-1.261, 7.561, -4.456], [1.259, 5.033, -4.441], [3.777, 5.04, -4.445], [-3.777, 5.035, -4.443], [-1.261, 5.037, -4.442], [0.0, 0.0, -3.561], [0.0, 2.518, -3.561], [-2.518, 2.518, -3.561], [-2.518, 5.036, -3.561], [2.518, 2.518, -3.561], [2.518, 5.036, -3.561], [0.0, 5.036, -3.561], [0.0, 7.553, -3.561], [0.0, 1.259, -2.67], [0.0, 3.777, -2.67], [-2.518, 3.777, -2.67], [-2.518, 6.294, -2.67], [2.518, 3.777, -2.67], [2.518, 6.294, -2.67], [0.0, 6.294, -2.67], [0.0, 8.812, -2.67], [-3.777, 3.777, -1.78], [1.259, 1.259, -1.78], [-1.259, 1.259, -1.78], [-1.259, 3.777, -1.78], [-1.259, 6.294, -1.78], [3.777, 3.777, -1.78], [1.259, 3.777, -1.78], [1.259, 6.294, -1.78], [-3.777, 5.036, -0.89], [1.259, 2.518, -0.89], [-1.259, 2.518, -0.89], [-1.259, 5.036, -0.89], [-1.259, 7.553, -0.89], [3.777, 5.036, -0.89], [1.259, 5.036, -0.89], [1.259, 7.553, -0.89], [-2.518, 2.518, 0.0], [-2.518, 5.036, 0.0], [0.0, 0.0, 0.0], [0.0, 2.518, 0.0], [0.0, 5.036, 0.0], [0.0, 7.553, 0.0], [2.518, 2.518, 0.0], [2.518, 5.036, 0.0], [-2.518, 3.777, 0.89], [-2.518, 6.294, 0.89], [0.0, 1.259, 0.89], [0.0, 3.777, 0.89], [0.0, 6.294, 0.89], [0.0, 8.812, 0.89], [2.518, 3.777, 0.89], [2.518, 6.294, 0.89], [-1.259, 1.259, 1.78], [-1.259, 3.777, 1.78], [-3.777, 3.777, 1.78], [1.259, 1.259, 1.78], [1.259, 3.777, 1.78], [1.259, 6.294, 1.78], [-1.259, 6.294, 1.78], [3.777, 3.777, 1.78], [-1.259, 2.518, 2.67], [-1.259, 5.036, 2.67], [-3.777, 5.036, 2.67], [1.259, 2.518, 2.67], [1.259, 5.036, 2.67], [1.259, 7.553, 2.67], [-1.259, 7.553, 2.67], [3.777, 5.036, 2.67], [0.0, 0.0, 3.561], [0.0, 2.518, 3.561], [-2.518, 2.518, 3.561], [-2.518, 5.036, 3.561], [2.518, 2.518, 3.561], [2.518, 5.036, 3.561], [0.0, 5.036, 3.561], [0.0, 7.553, 3.561], [2.516, 3.762, 4.443], [2.523, 6.311, 4.447], [0.005, 6.31, 4.451], [-0.002, 3.757, 4.449], [-2.515, 3.76, 4.448], [0.002, 8.8, 4.444], [-2.51, 6.308, 4.448], [0.003, 1.275, 4.443], [1.26, 8.794, 5.336], [1.262, 1.281, 5.335], [-1.259, 3.757, 5.34], [-1.252, 6.298, 5.342], [3.776, 3.761, 5.334], [1.266, 6.315, 5.336], [-1.254, 1.281, 5.338], [1.26, 3.763, 5.335], [1.254, 5.039, 6.163], [-3.773, 5.037, 6.165], [3.777, 5.039, 6.171], [-1.254, 5.027, 6.176], [1.256, 7.552, 6.294], [-1.254, 7.548, 6.286], [-1.27, 2.52, 6.3], [1.258, 2.524, 6.296], [0.005, 0.003, 7.004], [2.504, 5.04, 7.007], [-2.515, 5.032, 7.012], [0.009, 5.024, 7.017], [-0.002, 7.545, 7.233], [-2.508, 7.548, 7.224], [-2.529, 2.519, 7.231], [-0.007, 2.52, 7.225], [0.01, 8.902, 8.035], [0.0, 1.17, 8.035], [2.508, 3.864, 8.037], [-2.523, 3.87, 8.04], [-2.512, 6.196, 8.041], [2.512, 6.206, 8.043], [0.003, 6.185, 8.044], [-0.007, 3.866, 8.046], [3.779, 4.297, 8.761], [3.782, 5.769, 8.764], [-3.778, 4.275, 8.791], [-3.782, 5.808, 8.805], [-1.263, 5.8, 8.81], [-1.266, 4.252, 8.816], [1.256, 4.25, 8.829], [1.264, 5.812, 8.837], [1.621, 2.476, 10.578], [-0.256, 6.546, 10.696], [2.596, 5.529, 10.774], [-1.423, 3.511, 10.832], [-4.397, 4.583, 10.876], [-1.389, 8.522, 12.216], [-0.391, 1.537, 12.288], [1.646, 7.553, 12.308], [0.647, 4.474, 12.3], [-2.356, 5.584, 12.327], [2.661, 5.518, 13.764], [1.646, 2.512, 13.766], [-0.354, 6.544, 13.768], [-4.408, 4.532, 13.778], [-1.381, 3.53, 13.798], [1.648, 7.544, 15.273], [0.64, 4.53, 15.265], [-0.369, 1.506, 15.271], [-1.377, 8.549, 15.256], [-2.384, 5.538, 15.273], [-0.366, 6.543, 16.764], [-1.375, 3.518, 16.767], [2.652, 5.533, 16.763], [1.645, 2.513, 16.758], [-4.398, 4.523, 16.762], [1.647, 7.553, 18.271], [0.638, 4.524, 18.254], [-0.37, 1.5, 18.257], [-1.377, 8.558, 18.252], [-2.38, 5.528, 18.252]]}, "structure_relaxed_in_r2scan": {"lattice_angstrom": [[5.035, 5.035, 0.0], [-5.035, 5.035, 0.0], [1.32, 3.632, 34.061]], "species": ["Mg", "Mg", "Mg", "Mg", "Mg", "Rh", "Rh", "Rh", "Rh", "Rh", "Mg", "Mg", "Mg", "Mg", "Mg", "C", "C", "C", "C", "C", "C", "C", "C", "C", "C", "C", "C", "C", "C", "C", "C", "C", "C", "C", "C", "C", "C", "C", "C", "C", "C", "C", "C", "C", "C", "C", "C", "C", "C", "C", "C", "C", "C", "C", "C", "C", "C", "C", "C", "C", "C", "C", "C", "C", "C", "C", "C", "C", "C", "C", "C", "C", "C", "C", "C", "C", "C", "C", "C", "C", "C", "C", "C", "C", "C", "C", "C", "C", "C", "C", "C", "C", "C", "C", "C", "C", "C", "C", "C", "C", "C", "C", "C", "C", "C", "C", "C", "C", "C", "C", "C", "C", "C", "C", "C", "C", "C", "C", "C", "C", "C", "C", "C", "C", "C", "C", "C", "C", "C", "C", "C", "C", "C", "C", "C", "C", "C", "C", "C", "C", "C", "C", "C", "C", "C", "C", "C", "C", "C", "C", "C", "C", "C", "C", "C", "C", "C", "C", "C", "C", "C", "C", "C", "C", "C", "C", "C", "C", "C", "C", "C", "C", "C", "C", "C", "C", "C", "C", "C", "C", "C", "C", "C", "C", "C", "C", "C", "C", "C", "C", "C", "Mg", "Mg", "Mg", "Mg", "Mg", "Rh", "Rh", "Rh", "Rh", "Rh", "Mg", "Mg", "Mg", "Mg", "Mg", "Rh", "Rh", "Rh", "Rh", "Rh", "Mg", "Mg", "Mg", "Mg", "Mg", "Rh", "Rh", "Rh", "Rh", "Rh"], "cartesian_positions_angstrom": [[0.248, 8.959, -14.514], [-0.779, 5.985, -14.48], [2.25, 4.961, -14.463], [-1.773, 2.927, -14.492], [1.253, 1.968, -14.48], [-1.767, 8.042, -12.986], [1.185, 6.911, -13.0], [-2.764, 4.942, -13.057], [-0.724, 0.897, -13.036], [0.234, 4.0, -12.956], [-1.721, 2.839, -11.603], [0.354, 9.058, -11.593], [1.267, 1.974, -11.54], [-0.963, 5.877, -11.408], [2.271, 5.017, -11.322], [2.52, 3.338, -9.736], [-2.509, 6.746, -9.721], [-0.006, 8.317, -9.627], [2.521, 6.717, -9.733], [0.02, 6.799, -9.647], [-2.536, 3.339, -9.688], [-0.012, 1.709, -9.698], [-0.006, 3.32, -9.717], [-1.266, 8.727, -8.916], [1.27, 6.383, -8.919], [1.266, 8.733, -8.913], [1.254, 3.695, -8.935], [1.264, 1.34, -8.933], [-1.268, 6.381, -8.921], [-1.269, 3.699, -8.933], [-1.258, 1.342, -8.926], [1.255, 5.037, -8.11], [-1.263, 5.037, -8.111], [-3.777, 5.039, -8.111], [3.776, 5.037, -8.11], [1.259, 2.52, -7.924], [1.269, 7.549, -7.899], [-1.271, 7.554, -7.902], [-1.26, 2.515, -7.918], [-5.037, 5.032, -7.184], [2.517, 5.033, -7.182], [-0.004, 5.036, -7.184], [-2.522, 5.034, -7.18], [0.0, 2.516, -7.075], [-0.0, 7.555, -7.065], [2.521, 7.555, -7.063], [2.513, 2.516, -7.066], [-0.006, 6.277, -6.231], [-0.002, 8.83, -6.228], [-0.001, 1.239, -6.236], [2.512, 3.794, -6.228], [-0.004, 3.792, -6.236], [-2.516, 3.793, -6.227], [-2.522, 6.276, -6.23], [2.517, 6.277, -6.23], [1.256, 6.28, -5.344], [-3.778, 3.792, -5.34], [1.252, 3.791, -5.342], [-1.263, 6.28, -5.342], [3.777, 6.277, -5.344], [-3.78, 6.276, -5.343], [-1.259, 3.793, -5.338], [3.774, 3.792, -5.34], [-1.258, 2.516, -4.457], [1.259, 7.553, -4.456], [1.258, 2.515, -4.457], [-1.259, 7.552, -4.456], [1.259, 5.036, -4.446], [3.776, 5.036, -4.445], [-3.777, 5.035, -4.445], [-1.259, 5.037, -4.445], [0.0, 0.0, -3.561], [0.0, 2.518, -3.561], [-2.518, 2.518, -3.561], [-2.518, 5.036, -3.561], [2.518, 2.518, -3.561], [2.518, 5.036, -3.561], [0.0, 5.036, -3.561], [0.0, 7.553, -3.561], [0.0, 1.259, -2.67], [0.0, 3.777, -2.67], [-2.518, 3.777, -2.67], [-2.518, 6.294, -2.67], [2.518, 3.777, -2.67], [2.518, 6.294, -2.67], [0.0, 6.294, -2.67], [0.0, 8.812, -2.67], [-3.777, 3.777, -1.78], [1.259, 1.259, -1.78], [-1.259, 1.259, -1.78], [-1.259, 3.777, -1.78], [-1.259, 6.294, -1.78], [3.777, 3.777, -1.78], [1.259, 3.777, -1.78], [1.259, 6.294, -1.78], [-3.777, 5.036, -0.89], [1.259, 2.518, -0.89], [-1.259, 2.518, -0.89], [-1.259, 5.036, -0.89], [-1.259, 7.553, -0.89], [3.777, 5.036, -0.89], [1.259, 5.036, -0.89], [1.259, 7.553, -0.89], [-2.518, 2.518, 0.0], [-2.518, 5.036, 0.0], [0.0, 0.0, 0.0], [0.0, 2.518, 0.0], [0.0, 5.036, 0.0], [0.0, 7.553, 0.0], [2.518, 2.518, 0.0], [2.518, 5.036, 0.0], [-2.518, 3.777, 0.89], [-2.518, 6.294, 0.89], [0.0, 1.259, 0.89], [0.0, 3.777, 0.89], [0.0, 6.294, 0.89], [0.0, 8.812, 0.89], [2.518, 3.777, 0.89], [2.518, 6.294, 0.89], [-1.259, 1.259, 1.78], [-1.259, 3.777, 1.78], [-3.777, 3.777, 1.78], [1.259, 1.259, 1.78], [1.259, 3.777, 1.78], [1.259, 6.294, 1.78], [-1.259, 6.294, 1.78], [3.777, 3.777, 1.78], [-1.259, 2.518, 2.67], [-1.259, 5.036, 2.67], [-3.777, 5.036, 2.67], [1.259, 2.518, 2.67], [1.259, 5.036, 2.67], [1.259, 7.553, 2.67], [-1.259, 7.553, 2.67], [3.777, 5.036, 2.67], [0.0, 0.0, 3.561], [0.0, 2.518, 3.561], [-2.518, 2.518, 3.561], [-2.518, 5.036, 3.561], [2.518, 2.518, 3.561], [2.518, 5.036, 3.561], [0.0, 5.036, 3.561], [0.0, 7.553, 3.561], [2.515, 3.763, 4.451], [2.517, 6.309, 4.451], [-0.001, 6.308, 4.449], [-0.002, 3.762, 4.449], [-2.516, 3.762, 4.45], [-0.005, 8.798, 4.451], [-2.514, 6.308, 4.452], [-0.004, 1.274, 4.452], [1.256, 8.8, 5.335], [1.258, 1.278, 5.337], [-1.259, 3.759, 5.341], [-1.256, 6.311, 5.344], [3.772, 3.761, 5.344], [1.259, 6.308, 5.338], [-1.262, 1.274, 5.345], [1.257, 3.764, 5.339], [1.262, 5.038, 6.178], [-3.78, 5.037, 6.171], [3.774, 5.035, 6.185], [-1.259, 5.033, 6.175], [1.259, 7.554, 6.284], [-1.258, 7.554, 6.295], [-1.264, 2.518, 6.293], [1.255, 2.521, 6.291], [-0.0, 0.004, 7.024], [2.516, 5.036, 7.034], [-2.527, 5.04, 7.007], [0.01, 5.032, 7.014], [0.004, 7.55, 7.22], [-2.518, 7.553, 7.22], [-2.525, 2.514, 7.219], [-0.004, 2.517, 7.22], [0.008, 8.891, 8.039], [0.001, 1.176, 8.034], [2.523, 3.86, 8.043], [-2.525, 3.855, 8.022], [-2.526, 6.206, 8.028], [2.513, 6.215, 8.044], [0.012, 6.206, 8.031], [0.008, 3.861, 8.028], [3.784, 4.241, 8.821], [3.79, 5.843, 8.803], [-3.76, 4.216, 8.79], [-3.779, 5.866, 8.84], [-1.277, 5.791, 8.757], [-1.254, 4.27, 8.741], [1.258, 4.211, 8.848], [1.254, 5.844, 8.835], [1.539, 2.511, 10.43], [-0.268, 6.666, 10.53], [2.53, 5.538, 10.651], [-1.573, 3.482, 10.698], [-4.534, 4.676, 10.727], [-1.461, 8.552, 12.072], [-0.5, 1.582, 12.152], [1.541, 7.603, 12.17], [0.541, 4.502, 12.102], [-2.405, 5.637, 12.11], [2.558, 5.544, 13.595], [1.563, 2.548, 13.579], [-0.443, 6.563, 13.596], [-4.483, 4.584, 13.608], [-1.473, 3.587, 13.628], [1.559, 7.578, 15.097], [0.554, 4.564, 15.089], [-0.461, 1.546, 15.092], [-1.457, 8.587, 15.079], [-2.471, 5.578, 15.098], [-0.454, 6.579, 16.59], [-1.461, 3.554, 16.597], [2.566, 5.571, 16.589], [1.56, 2.552, 16.579], [-4.481, 4.562, 16.587], [1.556, 7.592, 18.099], [0.558, 4.56, 18.087], [-0.456, 1.542, 18.088], [-1.46, 8.599, 18.082], [-2.465, 5.565, 18.079]]}}], "notes_on_the_results": {"notes": ["the relaxation of cell 2 stopped before it had settled, so those values aren't a fully relaxed interface's", "the search could add or remove atoms at the chemical potentials given, as if from a reservoir, and the interface energy includes what that gained; had the two crystals been their only source, with pure elements left over, the same cells would give 4.36 J/m², or less if those elements reacted in turn"]}, "run_times": ["structure search with the learned potential PET-MAD, 2 runs (168 to 221 atoms): 1,237 to 1,529 s each on 16 vCPUs (AMD EPYC).", "r²SCAN relaxation in our DFT code, 2 runs (168 to 221 atoms): 399 to 416 s each on 16 vCPUs (AMD EPYC, Intel Xeon).", "r²SCAN single point in our DFT code (168 atoms): 798 s on 16 vCPUs (Intel Xeon).", "r²SCAN single point in our DFT code (221 atoms): 125 s on 16 vCPUs (AMD EPYC)."]}